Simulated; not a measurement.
{"material": "Fd-3m PrMg₂(100) on Fm-3m VN(100)", "family": "joints between two conductors", "design": {"substrate": "VN", "film": "PrMg2", "fit": 1}, "method": "One abrupt interface between two stoichiometric slabs in vacuum, at 0 K, with the film strained to the substrate. Indices are on the axes of each space group's standard setting. Each crystal was relaxed beforehand in r²SCAN+rVV10 in VASP. The learned potential PET-MAD ranked its faces and endings, and with D3 chose the arrangement, and but for magnetic metals and some other magnets set the film's thinning and inner displacements and each slab's far face, which DFT holds as they are. r²SCAN+rVV10 in our DFT code (PAW, 480 eV, dipole correction) relaxed up to 6 Å on each side of the interface, and the same atoms of each slab alone, for up to three pairs of endings. The values are those of the pair with the highest work of separation less the cost of its two cuts, which is the potential's less what the bare slabs gain in DFT.", "check_against_measurements": {"summary": "The works were compared with published values for 30 pairs. The 6 pairs of solid elements, whose values rest on estimated surface energies, were 0.27 J/m² off (root mean square), but the 24 of a metal on a carbide, nitride or boride, mostly measured as liquid drops and then raised by 28% (the median by which the solid metals' calculated surface energies exceed their liquids' measured surface tensions), were 1.3 J/m² too high on average, and their differences hardly beat predicting none (1.15 against 1.26 J/m²). The work functions of 41 faces, nearly all of elements, were 0.31 eV off, and 0.11 eV too low on average. Works between other compounds, and the distance, are unchecked. About a fifth of the library was added after this comparison: most of its magnets, ordered alloys and semimetals, every crystal of over 24 atoms, and those with Pr, Nd or a noble gas.", "properties": {"work of separation": {"bar": "missed, with an error in a change of 1.18 J/m², against a bar of 0.45 and 1.44 for predicting no change", "least_change_taken_as_resolved": "1.45 J/m²"}, "contact potential": {"bar": "missed, with an error in a change of 0.41 eV, against a bar of 0.30 and 0.82 for predicting no change", "least_change_taken_as_resolved": "0.45 eV"}}}, "warnings": ["VN is taken to have no magnetic order, and so has no spin here, whether or not r²SCAN would give it a moment.", "The 4f electrons of Pr are held in the core, as for a trivalent atom, by pslibrary's PAW files with an added f projector that was set by agreement with VASP.", "Nothing tests how far the two crystals would react in time, or whether this interface could be grown. Other faces, endings or oxygen contents can give very different values."], "substrate": {"formula": "VN", "space_group": "Fm-3m", "lattice_lengths_A": [4.099, 4.099, 4.099], "face": "(100)", "cells_in_the_ending": 1, "outer_planes_before_relaxing": "VN, VN at 2.0 Å", "on_the_relaxed_bare_face": "each element's outermost atom lies at a depth of 0.0 Å for N and 0.3 Å for V", "bare_work_function_eV": 3.77}, "film": {"formula": "PrMg2", "space_group": "Fd-3m", "lattice_lengths_A": [8.689, 8.689, 8.689], "face": "(100)", "cells_in_the_ending": 1, "outer_planes_before_relaxing": "Pr, Mg₂ at 1.1 Å, Pr at 2.2 Å", "on_the_relaxed_bare_face": "each element's outermost atom lies at a depth of 0.0 Å for Pr and 0.7 Å for Mg", "note": "The lattice lengths are the unstrained crystal's, and the bare levels the strained film's.", "bare_work_function_eV": 3.08}, "fit": "2 cells of PrMg₂(100) on 9 of VN(100), with [010] along [011], in 75.6 Å² and 144 atoms; the film is strained by +0.1% and +0.1% in the plane and +0.1% along its normal", "values": {"work_of_separation_J_per_m2": 1.51, "shortest_distance_across_A": 2.21, "contact_potential_eV": -0.69}, "standard_errors": {"work_of_separation_J_per_m2": 0.03, "contact_potential_eV": 0.23, "shortest_distance_across_A": 0.04}, "definitions": {"work_of_separation_J_per_m2": "The energy to part the interface into two relaxed slabs, with the film still strained.", "shortest_distance_across_A": "The shortest distance between an atom of the substrate and one of the film.", "contact_potential_eV": "The film's work function less the substrate's, on the bare faces that join.", "standard_errors": "Rough allowances for tied endings, a field in a slab, charge in r²SCAN's bands or a semimetal's gap on the k-mesh. They aren't statistical, and leave out the method's own error."}, "search": ["the learned potential PET-MAD, with D3's dispersion, relaxed 30 placings of 3 pairs of endings, and has a work of separation of 1.63 J/m² for this one", "VN ends, before relaxing and in one cell of its face, in VN, VN at 2.0 Å", "PrMg₂ ends, before relaxing and in one cell of its face, in Pr, Mg₂ at 1.1 Å, Pr at 2.2 Å", "the potential has no spin, and was given La in place of Pr"], "other_endings": ["in the same DFT with PrMg₂ ending in Mg₂, Pr at 1.1 Å, Mg₂ at 2.2 Å, which ranks 0.02 J/m² behind: contact potential −0.23 eV and work of separation 1.57 J/m², with a bare work function of 3.54 eV for PrMg₂ and Mg–N nearest across (its joined cell's furthest atom, of Pr, moved 0.68 Å)", "in the same DFT with PrMg₂ ending in Mg, Pr at 1.1 Å, Mg₂ at 2.2 Å (the cut goes through a plane of Mg₂, and leaves it partly filled, with Mg), which ranks 0.08 J/m² behind: contact potential −0.43 eV and work of separation 1.57 J/m², with a bare work function of 3.34 eV for PrMg₂ and Mg–N nearest across (its joined cell's furthest atom, of Mg, moved 2.13 Å; less sure, for a rearranged joined cell and a rearranged bare slab)", "another pair of endings ties with the first, in this ranking or in the potential's alone, so its values could have come first"], "bonding": "shortest distance across 2.21 Å (Mg–N, the film's atom first); contacts within 1.17 times their covalent radii and 0.7 Å of both atoms' shortest: Mg–N 2.6 per nm² at 2.21–2.25 Å, Pr–N 5.3 per nm² at 2.38–3.01 Å, Pr–V 4.0 per nm² at 2.85–3.90 Å, Mg–V 2.6 per nm² at 3.07–3.13 Å", "structure": {"cell_A": [[8.696, 0.0, 0.0], [0.0, 8.696, 0.0], [0.0, 0.0, 38.4]], "symbols": "V N V N V N V N V N V N V N V N V N V N V N V N V N V N V N V N V N V N V N V N V N V N V N V N V N V N V N V N V N V N V N V N V N V N V N V N V N V N V N V N V N V N V N V N V N V N V N V N V N V N V N V N V N V N Mg Mg Pr Mg Mg Pr Mg Mg Pr Mg Mg Pr Mg Mg Pr Mg Mg Pr Mg Mg Pr Mg Mg Pr Mg Mg Pr Mg Mg Pr Mg Mg Pr Mg Mg Pr", "substrate_atoms": 108, "positions_from_the_learned_potential_A": [[1.45, 1.45, 7.57], [0.0, 2.9, 7.33], [0.0, 8.69, 9.38], [1.45, 1.45, 9.49], [1.45, 1.45, 11.52], [0.0, 0.0, 11.52], [0.15, 8.55, 13.46], [1.58, 1.35, 13.6], [1.59, 1.37, 15.75], [0.15, 8.62, 15.59], [0.24, 8.62, 17.55], [1.59, 1.46, 17.85], [1.45, 4.35, 7.57], [0.0, 5.8, 7.33], [0.0, 2.9, 9.38], [1.45, 4.35, 9.49], [1.45, 4.35, 11.52], [-0.0, 2.9, 11.52], [0.32, 2.87, 13.44], [1.64, 4.33, 13.56], [1.68, 4.39, 15.73], [0.19, 2.89, 15.54], [0.02, 2.72, 17.45], [1.61, 4.28, 17.61], [1.45, 7.25, 7.57], [0.0, 0.0, 7.33], [0.0, 5.79, 9.38], [1.45, 7.24, 9.49], [1.45, 7.25, 11.52], [-0.0, 5.8, 11.52], [0.25, 5.84, 13.45], [1.67, 7.21, 13.6], [1.67, 7.22, 15.76], [0.2, 5.77, 15.59], [0.1, 5.86, 17.57], [1.62, 7.19, 17.82], [4.35, 1.45, 7.57], [2.9, 2.9, 7.33], [2.9, 8.69, 9.38], [4.35, 1.45, 9.49], [4.35, 1.45, 11.52], [2.9, -0.0, 11.52], [3.14, 0.04, 13.45], [4.56, 1.42, 13.59], [4.54, 1.46, 15.71], [3.08, 8.69, 15.58], [2.96, 8.69, 17.58], [4.56, 1.35, 17.83], [4.35, 4.35, 7.57], [2.9, 5.8, 7.33], [2.9, 2.9, 9.38], [4.35, 4.35, 9.49], [4.35, 4.35, 11.52], [2.9, 2.9, 11.52], [3.03, 2.75, 13.45], [4.48, 4.25, 13.59], [4.47, 4.24, 15.75], [3.02, 2.84, 15.58], [3.2, 2.73, 17.56], [4.53, 4.3, 17.75], [4.35, 7.25, 7.57], [2.9, 0.0, 7.33], [2.9, 5.79, 9.38], [4.35, 7.24, 9.49], [4.35, 7.25, 11.52], [2.9, 5.8, 11.52], [3.22, 5.76, 13.44], [4.54, 7.23, 13.56], [4.39, 7.22, 15.7], [3.09, 5.75, 15.56], [3.08, 5.79, 17.56], [4.55, 7.23, 17.6], [7.25, 1.45, 7.57], [5.8, 2.9, 7.33], [5.8, 8.69, 9.38], [7.25, 1.45, 9.49], [7.25, 1.45, 11.52], [5.8, -0.0, 11.52], [6.1, 8.65, 13.45], [7.44, 1.43, 13.57], [7.41, 1.44, 15.65], [5.96, 8.64, 15.54], [6.08, 0.13, 17.43], [7.42, 1.4, 17.75], [7.25, 4.35, 7.57], [5.8, 5.8, 7.33], [5.8, 2.9, 9.38], [7.25, 4.35, 9.49], [7.25, 4.35, 11.52], [5.8, 2.9, 11.52], [6.04, 2.95, 13.45], [7.47, 4.32, 13.59], [7.43, 4.38, 15.72], [5.99, 2.89, 15.56], [5.95, 2.86, 17.53], [7.49, 4.27, 17.83], [7.25, 7.25, 7.57], [5.8, 0.0, 7.33], [5.8, 5.79, 9.38], [7.25, 7.24, 9.49], [7.25, 7.25, 11.52], [5.8, 5.8, 11.52], [5.94, 5.66, 13.46], [7.39, 7.15, 13.6], [7.39, 7.11, 15.75], [5.91, 5.75, 15.58], [6.11, 5.63, 17.56], [7.36, 7.24, 17.83], [2.07, 4.6, 31.07], [8.6, 2.44, 31.07], [7.5, 5.69, 30.04], [4.25, 4.6, 29.0], [2.05, 6.8, 29.01], [0.98, 3.53, 28.03], [6.42, 4.61, 26.83], [8.59, 6.78, 26.83], [3.16, 5.7, 25.74], [8.59, 4.61, 24.66], [2.07, 2.44, 24.66], [1.01, 7.83, 23.53], [2.13, 4.68, 22.64], [8.57, 2.42, 22.67], [7.47, 5.66, 21.07], [4.38, 4.46, 19.93], [1.93, 6.91, 20.04], [1.17, 3.66, 19.88], [6.41, 0.25, 31.07], [4.25, 6.78, 31.07], [3.16, 1.34, 30.04], [8.6, 0.25, 29.0], [6.4, 2.45, 29.01], [5.33, 7.88, 28.03], [2.07, 0.26, 26.83], [4.24, 2.43, 26.83], [7.5, 1.35, 25.74], [4.24, 0.26, 24.66], [6.42, 6.79, 24.66], [5.3, 3.54, 23.45], [6.43, 0.28, 22.66], [4.18, 6.73, 22.65], [3.2, 1.36, 21.04], [8.59, 0.27, 20.61], [6.51, 2.34, 20.47], [5.21, 7.65, 19.87]], "relaxed_positions_A": [[1.45, 1.45, 7.57], [0.0, 2.9, 7.33], [0.0, 8.69, 9.38], [1.45, 1.45, 9.49], [1.45, 1.45, 11.52], [0.0, 0.0, 11.52], [-0.11, 8.56, 13.49], [1.39, 1.32, 13.6], [1.47, 1.46, 15.72], [-0.0, 8.67, 15.6], [-0.01, 8.64, 17.54], [1.37, 1.51, 17.84], [1.45, 4.35, 7.57], [0.0, 5.8, 7.33], [0.0, 2.9, 9.38], [1.45, 4.35, 9.49], [1.45, 4.35, 11.52], [0.0, 2.9, 11.52], [0.15, 2.85, 13.48], [1.43, 4.4, 13.56], [1.46, 4.35, 15.69], [0.0, 2.89, 15.55], [-0.17, 2.77, 17.46], [1.44, 4.32, 17.63], [1.45, 7.25, 7.57], [0.0, 0.0, 7.33], [0.0, 5.79, 9.38], [1.45, 7.24, 9.49], [1.45, 7.25, 11.52], [0.0, 5.8, 11.52], [-0.03, 5.88, 13.5], [1.48, 7.22, 13.57], [1.45, 7.22, 15.71], [-0.0, 5.79, 15.63], [-0.11, 5.91, 17.6], [1.44, 7.22, 17.81], [4.35, 1.45, 7.57], [2.9, 2.9, 7.33], [2.9, 8.69, 9.38], [4.35, 1.45, 9.49], [4.35, 1.45, 11.52], [2.9, 0.0, 11.52], [2.91, 0.04, 13.52], [4.35, 1.44, 13.56], [4.31, 1.4, 15.64], [2.88, 8.66, 15.63], [2.75, 8.78, 17.6], [4.39, 1.37, 17.8], [4.35, 4.35, 7.57], [2.9, 5.8, 7.33], [2.9, 2.9, 9.38], [4.35, 4.35, 9.49], [4.35, 4.35, 11.52], [2.9, 2.9, 11.52], [2.7, 2.83, 13.48], [4.26, 4.24, 13.59], [4.33, 4.36, 15.7], [2.9, 2.89, 15.59], [3.0, 2.71, 17.58], [4.34, 4.32, 17.76], [4.35, 7.25, 7.57], [2.9, 0.0, 7.33], [2.9, 5.79, 9.38], [4.35, 7.24, 9.49], [4.35, 7.25, 11.52], [2.9, 5.8, 11.52], [3.03, 5.77, 13.49], [4.35, 7.29, 13.57], [4.3, 7.18, 15.68], [2.87, 5.77, 15.58], [2.92, 5.79, 17.54], [4.35, 7.23, 17.64], [7.25, 1.45, 7.57], [5.8, 2.9, 7.33], [5.8, 8.69, 9.38], [7.25, 1.45, 9.49], [7.25, 1.45, 11.52], [5.8, 0.0, 11.52], [5.94, 8.66, 13.48], [7.25, 1.47, 13.56], [7.25, 1.43, 15.64], [5.78, 8.66, 15.56], [5.9, 0.15, 17.46], [7.24, 1.43, 17.84], [7.25, 4.35, 7.57], [5.8, 5.8, 7.33], [5.8, 2.9, 9.38], [7.25, 4.35, 9.49], [7.25, 4.35, 11.52], [5.8, 2.9, 11.52], [5.76, 2.99, 13.54], [7.25, 4.34, 13.56], [7.26, 4.35, 15.67], [5.78, 2.88, 15.59], [5.81, 2.9, 17.51], [7.32, 4.29, 17.84], [7.25, 7.25, 7.57], [5.8, 0.0, 7.33], [5.8, 5.79, 9.38], [7.25, 7.24, 9.49], [7.25, 7.25, 11.52], [5.8, 5.8, 11.52], [5.63, 5.71, 13.49], [7.17, 7.14, 13.61], [7.22, 7.21, 15.73], [5.79, 5.77, 15.6], [5.93, 5.65, 17.58], [7.14, 7.28, 17.87], [1.88, 4.59, 31.19], [8.41, 2.43, 31.19], [7.32, 5.68, 30.16], [4.07, 4.59, 29.11], [1.87, 6.79, 29.12], [0.79, 3.52, 28.14], [6.23, 4.61, 26.94], [8.4, 6.78, 26.95], [2.97, 5.69, 25.86], [8.4, 4.61, 24.77], [1.88, 2.43, 24.77], [0.85, 7.81, 23.67], [1.94, 4.67, 22.72], [8.39, 2.44, 22.7], [7.3, 5.64, 21.27], [4.21, 4.46, 19.96], [1.73, 6.94, 20.02], [1.01, 3.69, 19.89], [6.23, 0.25, 31.19], [4.06, 6.78, 31.19], [2.97, 1.33, 30.16], [8.41, 0.24, 29.11], [6.21, 2.44, 29.12], [5.14, 7.87, 28.14], [1.88, 0.26, 26.94], [4.05, 2.43, 26.95], [7.32, 1.35, 25.86], [4.06, 0.26, 24.77], [6.23, 6.78, 24.77], [5.09, 3.57, 23.67], [6.23, 0.27, 22.71], [4.0, 6.72, 22.72], [3.02, 1.37, 21.32], [8.39, 0.28, 20.63], [6.32, 2.34, 20.48], [4.98, 7.67, 19.89]], "largest_force_eV_per_A": 0.068}, "run_times": ["structure search with the learned potential PET-MAD and D3 (144 atoms): 375 s on 16 vCPUs (AMD EPYC).", "r²SCAN+rVV10 relaxation of a slab in our DFT code, 8 runs (36 to 144 atoms): 36 to 974 s each on 16 vCPUs (AMD EPYC, Intel Xeon).", "r²SCAN+rVV10 single point of a slab in our DFT code, 7 runs (36 to 144 atoms): 20 to 283 s each on 16 vCPUs (AMD EPYC)."]}